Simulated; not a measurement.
{"formula": "GeP2S6", "space_group": "R3", "property": "dielectric response", "method": {"name": "r²SCAN perturbation theory for the field, and r²SCAN+rVV10 finite displacements for the vibrations, at 0 K", "program": "dft", "known_error": "In our tests against measurements, in r²SCAN, electronic permittivities of main-group and closed-shell compounds were typically 4% too high (65 crystals), and static ones under 20 were 4% off (85, mostly measured at room temperature)."}, "notes": ["In our tests on crystals that have gaps under 1.5 eV and no Pb or Bi, the electronic permittivity was up to 40% off.", "The indices and the reflectance, at normal incidence, hold well below the gap and above the vibrations, and the polarisability is by Clausius and Mossotti's relation. A single permittivity is a mean over directions, and the single index and the reflectance follow from the mean electronic permittivity. The principal indices are listed lowest first, and the birefringence is their spread.", "Tensors have x along a and y in the plane of a and b, and a Born tensor is that of the atom at its site's listed position, with a row for each direction of the field. An element's sites are numbered in the structure's order.", "The listed frequencies are harmonic, at Γ and transverse, with each degenerate set given once. Stability away from Γ wasn't calculated.", "The static permittivity is for a cell that keeps its shape, so it leaves out any part from a piezoelectric strain.", "The remaining notes are on the crystal's structure and ground state.", "The gap in r²SCAN+rVV10 is typically 20 to 30% too narrow, by our tests."], "caution": "Some of these results are doubtful; see the notes after them.", "values": {"static_permittivity": 12.1, "electronic_permittivity": 7.14, "ionic_permittivity": 4.91, "refractive_index": 2.67, "principal_refractive_indices": [2.257, 2.858, 2.858], "birefringence": 0.601, "reflectance_below_the_gap": 0.207, "electronic_polarisability_Å3_per_formula_unit": 30.7, "static_permittivity_tensor": [[15.2, 0, 0], [0, 15.2, 0], [0, 0, 5.71]], "electronic_permittivity_tensor": [[8.17, 0, 0], [0, 8.17, 0], [0, 0, 5.09]], "born_charges_e": [{"site": "Ge", "mean": 3.95, "tensor": [[4.61, 0.01, 0], [-0.01, 4.61, 0], [0, 0, 2.63]]}, {"site": "P1", "mean": 2.24, "tensor": [[3.03, 1.11, 0], [-1.11, 3.03, 0], [0, 0, 0.65]]}, {"site": "P2", "mean": 2.21, "tensor": [[3.0, -1.13, 0], [1.13, 3.0, 0], [0, 0, 0.62]]}, {"site": "S1", "mean": -1.42, "tensor": [[-2.25, -0.31, 0.08], [-0.45, -1.31, 0.26], [0.11, 0.18, -0.69]]}, {"site": "S2", "mean": -1.38, "tensor": [[-1.85, -0.64, -0.27], [-0.51, -1.69, 0.11], [-0.18, 0.05, -0.61]]}], "infrared_active_frequencies_cm-1": [98, 136, 138, 160, 170, 179, 211, 263, 272, 278, 328, 381, 451, 551, 556, 560], "permittivity_that_each_adds": [0.11, 0.06, 2.87, 0.0, 0.01, 0.65, 0.01, 0.0, 0.32, 0.24, 0.11, 0.0, 0.02, 0.0, 0.12, 0.39], "other_optical_frequencies_cm-1": [], "highest_polar_longitudinal_frequency_cm-1": 587}, "structure": {"cell": {"a": 5.881, "c": 19.144}, "sites": [["Ge", "3a", 0, 0, 0], ["P", "3a", 0, 0, 0.2755], ["P", "3a", 0, 0, 0.39], ["S", "9b", 0.0113, 0.3548, 0.7497], ["S", "9b", 0.0129, 0.6565, 0.5833]], "relaxed_in": "r²SCAN+rVV10", "starting_structure": "a calculated one from the Alexandria database"}, "ground_state": {"method": "r²SCAN+rVV10", "program": "dft", "energy_above_hull_meV_per_atom": 14, "magnetic_order": "none"}, "notes_on_the_results": {"notes": ["The least direct gap is only 1.32 eV in r²SCAN+rVV10, whose gaps are usually too narrow, so the electronic permittivity and the figures that grow with it may be too large. In our tests r²SCAN's ε∞ was 7% above measurement in GaAs, but 29% in Cu₂O, whose band edge has d states.", "Of the 4.91 that the ions add to the mean permittivity, 2.87 comes from the vibration at 138 cm⁻¹ (kinetic energy 67% S and 31% Ge) and 0.65 from that at 179 cm⁻¹ (46% S, 41% Ge and 13% P). The lowest vibration that adds 0.1 or more is at 98 cm⁻¹ (92% S), and adds 0.11. The polar vibrations' mean frequency, weighted by what each adds and taken over inverse squares, is 158 cm⁻¹.", "The lowest optical vibration's kinetic energy is 92% S, and the highest one's 59% P and 40% S."]}, "run_times": {"this_property": ["r²SCAN+rVV10 finite-difference Γ-point phonons with their ground state (9 atoms, 128 k-points): 81 s on 16 vCPUs (Intel Xeon).", "r²SCAN DFPT permittivity and Born charges with their ground state (9 atoms, 128 k-points, further k-points of its own for the field's response): 14 s on 16 vCPUs (AMD EPYC).", "Together these used 25 vCPU-minutes."]}}